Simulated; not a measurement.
{"subject": "Diffusion of V along the coincidence interface of Ru(0001) with Ti-terminated TiN(111)", "series": ["Solutes and the host's own atoms diffusing along the coincidence interface of Ru(0001) with Ti-terminated TiN(111), in which the moving element changes", "Diffusion of V along interfaces of Ru (hcp), in which the liner or cap changes"], "method": "Plane-wave PAW r²SCAN, at a cutoff of 510 eV, with no spin–orbit coupling, zero-point energy, tunnelling or entropy. The periodic cell has 187 sites and one defect, 10.8 Å from its images. Its size is fixed, as are the atoms at its second interface, 12.9 Å away through the Ru and 9.5 Å on the other side. The perfect crystal's cell has 96 sites, and meshes that are about as dense. A learned potential proposed the defect's forms and the hops between them, some of several atoms at once, from 4.5 Å into the Ru, where heights are negative, to 1.0 Å beyond the interface. The guest wasn't tried on the sites of the TiN or inside that, where it may lie lower. An optimiser of ours then relaxed on r²SCAN's forces the forms that might be lowest, and the forms and saddles of the lowest routes, aiming at 0.03 eV/Å, on 4 k-points and with a Gaussian smearing of 0.25 eV. It passed by those of the host's hops that the potential, corrected by the case's DFT results, put about 0.3 eV or more under their route's top. Hops in which atoms pass from site to site in a ring round the cell were left out. Each relaxed hop was traced from end to end, in steps that move no atom by more than about 1 Å, so a short one may have no points but its ends and its top. No frequencies were calculated. Each energy is a single point on 25 k-points, with a search for lower electronic states, extrapolated from a smearing of 0.15 eV. There the program solves a few k-points and interpolates to the rest, and the search's trials take a coarser mesh. The other methods are such single points on r²SCAN's deciding structures, on 25 k-points, scaled to their own volume of Ru: PBEsol (480 eV, lengths × 0.9954) and RPBE (480 eV, lengths × 1.0116). Lengths, charges and moments are r²SCAN's. A route is a chain of hops that carries V on without end, at least partly along the named direction, and its migration barrier is its highest point over that defect's lowest form. A guest and its vacancy or extra atom travel together, within about half the cell's width, so routes on which they part are left out. Each activation energy counts from the lowest state in its own cell, so where the interface binds the mover it can have a higher one than the crystal and still carry more. An activation energy adds the cost of forming that defect from the lowest state of V in the same cell, with the host's atoms taken from or given to the perfect crystal.", "known_errors": "In random cases without a gap, a second search, twice as hard and on another potential, changed the easiest direction's value by 0.03 eV on average (2% of the mean value), and by over 0.1 eV in 4 of 32, and the other direction's by 0.02 eV on average (1% of the mean value), and by over 0.1 eV in 3 of 32. In tests, mostly of metals' grain boundaries, a new search in a cell of about twice the area changed the easiest direction's value by 0.15 eV on average (8% of the mean value), and by over 0.1 eV in 7 of 12, and the other direction's by 0.13 eV on average (6% of the mean value), and by over 0.1 eV in 3 of 11. One ordered boundary or interface at 0 K isn't a real one, which is more disordered and has many routes.", "lab_check": "This sort missed its lab check, of activation energies along wires' interfaces. Differences between liners or caps were off by 0.39 eV, or 128% of their measured size. Real liners and caps are often amorphous, and ours are crystals.", "clean_interface": {"method": "r²SCAN", "surface_cells_of_wire_and_partner": [16, 13], "angle_between_their_shortest_lattice_vectors_deg": 13.9, "wire_strain_percent": 0, "partner_principal_strains_percent": [0.3, 0.3], "wire_thickness_A": 12.9, "partner_thickness_A": 9.5, "wire_atoms_in_a_full_layer": 16, "wire_atoms_added_at_the_interface": 0, "wires_outer_layers": [{"atoms": 16, "spacing_from_the_partners_first_layer_A": 2.24}], "pairs_across_the_interface": {"Ru-N": {"shortest_A": 3.45}, "Ru-Ti": {"shortest_A": 2.41, "within_3.67_A": {"pairs_per_nm2": 53.3, "mean_A": 2.99}}}, "work_of_separation_J_m2": 5.19, "work_of_parting_one_layer_within_the_wire_J_m2": 4.95, "found_by": "learned potentials' searches over translations and the number of the wire's atoms, with the lowest forms relaxed in r²SCAN. The orientation and termination were chosen, and the interface was kept sharp."}, "in_the_perfect_crystal": [{"defect": "V on a site", "searched": {"PET-MAD": {"starts": 5, "forms": 1}, "r²SCAN": {"forms": 1}}, "forms": [{"form": "A", "V": {"neighbours_A": {"Ru": [2.63, 2.63, 2.63, 2.63, 2.63, 2.63, 2.7, 2.7, 2.7, 2.7, 2.7, 2.71]}, "next_atom_beyond_those_A": 3.78, "Voronoi_volume_A3": 13.4, "from_the_nearest_Ru_site_A": 0.0, "Bader_charge_e": 1.17, "moment_muB": -0.0}, "over_the_lowest_form_eV": {"r²SCAN": 0.0}}], "lowest_form_over_the_lowest_state_of_V_here_eV": {"r²SCAN": 0.0, "PBEsol": 0.0, "RPBE": 0.0}}, {"defect": "V in place of Ru, with one Ru vacancy", "searched": {"PET-MAD": {"starts": 40, "forms": 13, "paths": 42}, "r²SCAN": {"forms": 11, "paths": 2, "further_tops_looked_at": 2}}, "forms": [{"form": "A", "V": {"neighbours_A": {"Ru": [2.61, 2.62, 2.63, 2.64, 2.65, 2.67, 2.68, 2.69, 2.7, 2.71, 2.72, 2.72]}, "next_atom_beyond_those_A": 3.75, "Voronoi_volume_A3": 13.4, "from_the_nearest_Ru_site_A": 0.04, "Bader_charge_e": 1.18, "moment_muB": 0.0}, "emptiest_Ru_site_before_it_was_emptied": {"neighbours_A": {"Ru": [2.64, 2.64, 2.64, 2.64, 2.64, 2.64, 2.7, 2.7, 2.7, 2.7, 2.7, 2.7]}, "next_atom_beyond_those_A": 3.78, "Voronoi_volume_A3": 13.5}, "nearest_atom_to_that_site_now_A": 2.61, "V_to_that_A": 5.02, "over_the_lowest_form_eV": {"r²SCAN": 0.0}}, {"form": "B", "V": {"neighbours_A": {"Ru": [2.63, 2.63, 2.63, 2.63, 2.63, 2.63, 2.7, 2.7, 2.71, 2.71, 2.71, 2.71]}, "next_atom_beyond_those_A": 3.77, "Voronoi_volume_A3": 13.4, "from_the_nearest_Ru_site_A": 0.01, "Bader_charge_e": 1.18, "moment_muB": 0.0}, "emptiest_Ru_site_before_it_was_emptied": {"neighbours_A": {"Ru": [2.64, 2.64, 2.64, 2.64, 2.64, 2.64, 2.7, 2.7, 2.7, 2.7, 2.7, 2.7]}, "next_atom_beyond_those_A": 3.78, "Voronoi_volume_A3": 13.5}, "nearest_atom_to_that_site_now_A": 2.61, "V_to_that_A": 5.41, "over_the_lowest_form_eV": {"r²SCAN": 0.06}}, {"form": "C", "V": {"neighbours_A": {"Ru": [2.6, 2.61, 2.63, 2.64, 2.65, 2.66, 2.66, 2.7, 2.71, 2.73, 2.74]}, "next_atom_beyond_those_A": 3.74, "Voronoi_volume_A3": 14.5, "from_the_nearest_Ru_site_A": 0.05, "Bader_charge_e": 1.16, "moment_muB": 0.0}, "emptiest_Ru_site_before_it_was_emptied": {"neighbours_A": {"Ru": [2.64, 2.64, 2.64, 2.64, 2.64, 2.64, 2.7, 2.7, 2.7, 2.7, 2.7, 2.7]}, "next_atom_beyond_those_A": 3.78, "Voronoi_volume_A3": 13.5}, "nearest_atom_to_that_site_now_A": 2.59, "V_to_that_A": 2.59, "over_the_lowest_form_eV": {"r²SCAN": 0.09}}, {"form": "D", "V": {"neighbours_A": {"Ru": [2.6, 2.6, 2.64, 2.64, 2.64, 2.64, 2.65, 2.7, 2.72, 2.76, 2.78]}, "next_atom_beyond_those_A": 3.72, "Voronoi_volume_A3": 14.5, "from_the_nearest_Ru_site_A": 0.07, "Bader_charge_e": 1.15, "moment_muB": 0.0}, "emptiest_Ru_site_before_it_was_emptied": {"neighbours_A": {"Ru": [2.64, 2.64, 2.64, 2.64, 2.64, 2.64, 2.7, 2.7, 2.7, 2.7, 2.7, 2.7]}, "next_atom_beyond_those_A": 3.78, "Voronoi_volume_A3": 13.5}, "nearest_atom_to_that_site_now_A": 2.6, "V_to_that_A": 2.65, "over_the_lowest_form_eV": {"r²SCAN": 0.17}}], "lowest_form_over_the_lowest_state_of_V_here_eV": {"r²SCAN": 2.8, "PBEsol": 3.03, "RPBE": 2.64}, "main_hops": [{"hop": 1, "between_forms": ["C", "C"], "atoms_that_move_A": [["V", 2.54]], "V_at_the_top": {"neighbours_A": {"Ru": [2.4, 2.4, 2.4, 2.4]}, "next_atom_beyond_those_A": 2.98, "Voronoi_volume_A3": 16.9, "Bader_charge_e": 1.16, "moment_muB": -0.0}, "top_over_its_two_ends_eV": {"r²SCAN": [1.11, 1.11]}, "top_over_the_lowest_form_eV": {"r²SCAN": 1.2}}, {"hop": 2, "between_forms": ["C", "D"], "atoms_that_move_A": [["Ru", 2.58]], "Ru_at_the_top": {"neighbours_A": {"V": [2.3], "Ru": [2.43, 2.49, 2.59, 2.83, 2.88]}, "next_atom_beyond_those_A": 3.08, "Voronoi_volume_A3": 17.1, "Bader_charge_e": -0.11, "moment_muB": -0.0}, "top_over_its_two_ends_eV": {"r²SCAN": [2.06, 1.99]}, "top_over_the_lowest_form_eV": {"r²SCAN": 2.15}}], "lowest_route_in_any_direction": {"hops_in_a_repeat": 6, "repeat_A": 4.26, "highest_hop": 2, "migration_barrier_eV": {"r²SCAN": 2.15, "PBEsol": 2.22, "RPBE": 2.0}}}, {"defect": "V as an interstitial, or on a site beside an interstitial Ru atom", "not_calculated": "The learned potential put this defect's forms, and any routes that it found, over 1 eV above another's."}], "at_the_interface": [{"defect": "V on a site", "searched": {"PET-MAD": {"starts": 28, "forms": 12}, "r²SCAN": {"forms": 7}}, "forms": [{"form": "A", "V": {"height_A": -3.21, "neighbours_A": {"Ru": [2.56, 2.63, 2.65, 2.65, 2.67, 2.68, 2.68, 2.68, 2.69, 2.69, 2.72, 2.72]}, "next_atom_beyond_those_A": 3.74, "Voronoi_volume_A3": 13.4, "from_the_nearest_Ru_site_A": 0.04, "Bader_charge_e": 1.18, "moment_muB": 0.0}, "over_the_lowest_form_eV": {"r²SCAN": 0.0}}, {"form": "B", "V": {"height_A": -3.16, "neighbours_A": {"Ru": [2.59, 2.59, 2.59, 2.69, 2.69, 2.69, 2.69, 2.69, 2.69, 2.69, 2.69, 2.69]}, "next_atom_beyond_those_A": 3.76, "Voronoi_volume_A3": 13.4, "from_the_nearest_Ru_site_A": 0.06, "Bader_charge_e": 1.17, "moment_muB": 0.0}, "over_the_lowest_form_eV": {"r²SCAN": 0.02}}], "lowest_form_over_the_lowest_state_of_V_here_eV": {"r²SCAN": 0.0, "PBEsol": 0.0, "RPBE": 0.0}}, {"defect": "V in place of Ru, with one Ru vacancy", "searched": {"PET-MAD": {"starts": 292, "forms": 265, "paths": 470}, "r²SCAN": {"forms": 29, "paths": 15, "further_tops_looked_at": 7}}, "forms": [{"form": "A", "V": {"height_A": -3.29, "neighbours_A": {"Ru": [2.47, 2.59, 2.59, 2.6, 2.61, 2.61, 2.62, 2.7, 2.72, 2.75, 2.77]}, "next_atom_beyond_those_A": 3.67, "Voronoi_volume_A3": 13.8, "from_the_nearest_Ru_site_A": 0.03, "Bader_charge_e": 1.15, "moment_muB": 0.0}, "emptiest_Ru_site_before_it_was_emptied": {"height_A": -1.21, "neighbours_A": {"Ti": [2.41], "Ru": [2.59, 2.59, 2.63, 2.67, 2.67, 2.68, 2.68, 2.69, 2.75]}, "next_atom_beyond_those_A": 3.48, "Voronoi_volume_A3": 14.1}, "nearest_atom_to_that_site_now_A": 2.17, "V_to_that_A": 2.62, "over_the_lowest_form_eV": {"r²SCAN": 0.0}}, {"form": "B", "V": {"height_A": -3.2, "neighbours_A": {"Ru": [2.56, 2.63, 2.64, 2.66, 2.67, 2.68, 2.68, 2.68, 2.69, 2.69, 2.72, 2.72]}, "next_atom_beyond_those_A": 3.72, "Voronoi_volume_A3": 13.4, "from_the_nearest_Ru_site_A": 0.08, "Bader_charge_e": 1.17, "moment_muB": 0.0}, "emptiest_Ru_site_before_it_was_emptied": {"height_A": -1.21, "neighbours_A": {"Ti": [2.41], "Ru": [2.59, 2.59, 2.63, 2.67, 2.67, 2.68, 2.68, 2.69, 2.75]}, "next_atom_beyond_those_A": 3.48, "Voronoi_volume_A3": 14.1}, "nearest_atom_to_that_site_now_A": 2.17, "V_to_that_A": 5.87, "over_the_lowest_form_eV": {"r²SCAN": 0.02}}, {"form": "C", "V": {"height_A": -3.2, "neighbours_A": {"Ru": [2.57, 2.63, 2.64, 2.65, 2.66, 2.68, 2.68, 2.68, 2.68, 2.68, 2.72, 2.77]}, "next_atom_beyond_those_A": 3.72, "Voronoi_volume_A3": 13.4, "from_the_nearest_Ru_site_A": 0.06, "Bader_charge_e": 1.17, "moment_muB": 0.0}, "emptiest_Ru_site_before_it_was_emptied": {"height_A": -1.21, "neighbours_A": {"Ti": [2.41], "Ru": [2.59, 2.59, 2.63, 2.67, 2.67, 2.68, 2.68, 2.69, 2.75]}, "next_atom_beyond_those_A": 3.48, "Voronoi_volume_A3": 14.1}, "nearest_atom_to_that_site_now_A": 2.18, "V_to_that_A": 4.51, "over_the_lowest_form_eV": {"r²SCAN": 0.02}}, {"form": "D", "V": {"height_A": -3.13, "neighbours_A": {"Ru": [2.58, 2.61, 2.62, 2.64, 2.69, 2.71, 2.71, 2.71, 2.72, 2.73, 2.73]}, "next_atom_beyond_those_A": 3.67, "Voronoi_volume_A3": 14.8, "from_the_nearest_Ru_site_A": 0.13, "Bader_charge_e": 1.16, "moment_muB": 0.0}, "emptiest_Ru_site_before_it_was_emptied": {"height_A": -1.11, "neighbours_A": {"Ti": [2.54, 2.89], "Ru": [2.63, 2.64, 2.64, 2.64, 2.66, 2.69, 2.73, 2.75, 2.8]}, "next_atom_beyond_those_A": 3.24, "Voronoi_volume_A3": 14.2}, "nearest_atom_to_that_site_now_A": 2.42, "V_to_that_A": 2.52, "over_the_lowest_form_eV": {"r²SCAN": 0.82}}, {"form": "E", "V": {"height_A": -3.2, "neighbours_A": {"Ru": [2.59, 2.61, 2.63, 2.63, 2.67, 2.67, 2.7, 2.7, 2.7, 2.75, 2.79]}, "next_atom_beyond_those_A": 3.43, "Voronoi_volume_A3": 14.5, "from_the_nearest_Ru_site_A": 0.14, "Bader_charge_e": 1.16, "moment_muB": 0.0}, "emptiest_Ru_site_before_it_was_emptied": {"height_A": -3.26, "neighbours_A": {"Ru": [2.59, 2.61, 2.62, 2.63, 2.64, 2.66, 2.69, 2.69, 2.7, 2.72, 2.72, 2.73]}, "next_atom_beyond_those_A": 3.71, "Voronoi_volume_A3": 13.4}, "nearest_atom_to_that_site_now_A": 2.26, "V_to_that_A": 2.58, "over_the_lowest_form_eV": {"r²SCAN": 0.85}}, {"form": "F", "V": {"height_A": -3.29, "neighbours_A": {"Ru": [2.52, 2.57, 2.6, 2.61, 2.63, 2.64, 2.68, 2.69, 2.72, 2.73, 2.8]}, "next_atom_beyond_those_A": 3.7, "Voronoi_volume_A3": 14.2, "from_the_nearest_Ru_site_A": 0.08, "Bader_charge_e": 1.16, "moment_muB": 0.0}, "emptiest_Ru_site_before_it_was_emptied": {"height_A": -3.25, "neighbours_A": {"Ru": [2.62, 2.63, 2.63, 2.65, 2.65, 2.69, 2.7, 2.7, 2.7, 2.7, 2.7, 2.72]}, "next_atom_beyond_those_A": 3.68, "Voronoi_volume_A3": 13.5}, "nearest_atom_to_that_site_now_A": 2.57, "V_to_that_A": 2.73, "over_the_lowest_form_eV": {"r²SCAN": 1.03}}, {"form": "G", "V": {"height_A": -3.18, "neighbours_A": {"Ru": [2.6, 2.61, 2.61, 2.63, 2.66, 2.66, 2.69, 2.71, 2.74, 2.74, 2.78]}, "next_atom_beyond_those_A": 3.7, "Voronoi_volume_A3": 14.8, "from_the_nearest_Ru_site_A": 0.09, "Bader_charge_e": 1.16, "moment_muB": 0.0}, "emptiest_Ru_site_before_it_was_emptied": {"height_A": -3.24, "neighbours_A": {"Ru": [2.62, 2.62, 2.62, 2.64, 2.68, 2.69, 2.69, 2.7, 2.7, 2.7, 2.71, 2.72]}, "next_atom_beyond_those_A": 3.74, "Voronoi_volume_A3": 13.5}, "nearest_atom_to_that_site_now_A": 2.45, "V_to_that_A": 2.61, "over_the_lowest_form_eV": {"r²SCAN": 1.08}}], "lowest_form_over_the_lowest_state_of_V_here_eV": {"r²SCAN": 1.66, "PBEsol": 1.8, "RPBE": 1.57}, "main_hops": [{"hop": 1, "between_forms": ["F", "E"], "atoms_that_move_A": [["V", 2.6]], "V_at_the_top": {"height_A": -3.18, "neighbours_A": {"Ru": [2.33, 2.45, 2.45, 2.48, 2.6, 2.87, 2.95, 2.96]}, "next_atom_beyond_those_A": 3.29, "Voronoi_volume_A3": 16.4, "Bader_charge_e": 1.17, "moment_muB": 0.0}, "top_over_its_two_ends_eV": {"r²SCAN": [1.11, 1.29]}, "top_over_the_lowest_form_eV": {"r²SCAN": 2.14}}, {"hop": 2, "between_forms": ["G", "D"], "atoms_that_move_A": [["Ru", 2.79]], "Ru_at_the_top": {"height_A": -2.19, "neighbours_A": {"V": [2.25], "Ru": [2.5, 2.55, 2.57, 2.72, 2.8]}, "next_atom_beyond_those_A": 3.19, "Voronoi_volume_A3": 17.0, "Bader_charge_e": -0.22, "moment_muB": -0.0}, "top_over_its_two_ends_eV": {"r²SCAN": [1.35, 1.61]}, "top_over_the_lowest_form_eV": {"r²SCAN": 2.43}}], "lowest_route_along_[2-1-10]": {"hops_in_a_repeat": 25, "repeat_A": {"[2-1-10]": 5.41, "[01-10]": 9.37}, "highest_hop": 2, "migration_barrier_eV": {"r²SCAN": 2.43, "PBEsol": 2.57, "RPBE": 2.28}}, "lowest_route_along_[01-10]": {"hops_in_a_repeat": 25, "repeat_A": {"[2-1-10]": 5.41, "[01-10]": 9.37}, "highest_hop": 2, "migration_barrier_eV": {"r²SCAN": 2.43, "PBEsol": 2.57, "RPBE": 2.28}}}, {"defect": "V as an interstitial, or on a site beside an interstitial Ru atom", "not_calculated": "The learned potential put this defect's forms, and any routes that it found, over 1 eV above another's."}], "result": {"in the perfect crystal": {"carried_in_r²SCAN_by": "V in place of Ru, with one Ru vacancy", "activation_energy_eV": {"r²SCAN": 4.96, "PBEsol": 5.25, "RPBE": 4.64}}, "along [2-1-10]": {"carried_in_r²SCAN_by": "V in place of Ru, with one Ru vacancy", "activation_energy_eV": {"r²SCAN": 4.09, "PBEsol": 4.37, "RPBE": 3.85}}, "along [01-10]": {"carried_in_r²SCAN_by": "V in place of Ru, with one Ru vacancy", "activation_energy_eV": {"r²SCAN": 4.09, "PBEsol": 4.37, "RPBE": 3.85}}, "segregation_energy_eV_negative_if_bound": {"r²SCAN": -0.13, "PBEsol": -0.13, "RPBE": -0.11}, "easiest_top_over_the_lowest_state_in_the_perfect_crystal_eV": {"r²SCAN": 3.96, "PBEsol": 4.25, "RPBE": 3.74}, "easiest_direction_less_the_perfect_crystal_eV": {"r²SCAN": -0.87, "PBEsol": -0.88, "RPBE": -0.79}, "agreement": "The methods agree on the sign. In r²SCAN, PBEsol and RPBE the activation energy is lower along the interface. They span 0.09 eV, or 10% of the largest.", "with_the_segregation_energy_counted": {"about": "That difference plus the segregation energy is the change in the activation energy of the flux of V, while it's dilute and in equilibrium with the perfect crystal. A strongly bound one soon fills its sites, and then gains less.", "easiest_direction_less_the_perfect_crystal_eV": {"r²SCAN": -0.99, "PBEsol": -1.01, "RPBE": -0.9}, "agreement": "The methods agree on the sign. In r²SCAN, PBEsol and RPBE that flux has a lower activation energy along the interface. They span 0.11 eV, or 11% of the largest."}, "log10_rates": {"about": "The common logarithm of (kT/h) exp(−E/kT), per second, with that activation energy as E. The prefactor is assumed, and entropies and correlation are left out, so it may be off by a few powers of ten.", "at_100_C": {"easiest direction": {"r²SCAN": -42.3, "PBEsol": -46.1, "RPBE": -39.1, "spread": 7.0}, "perfect crystal": {"r²SCAN": -54.1, "PBEsol": -58.0, "RPBE": -49.8, "spread": 8.2}}, "at_400_C": {"easiest direction": {"r²SCAN": -17.5, "PBEsol": -19.6, "RPBE": -15.7, "spread": 3.9}, "perfect crystal": {"r²SCAN": -24.0, "PBEsol": -26.2, "RPBE": -21.6, "spread": 4.6}}}}, "structures": {"of": "V in place of Ru, with one Ru vacancy, at the interface, relaxed in r²SCAN", "cell_A": [[10.8172, 0.0, 0.0], [-5.4086, 9.368, 0.0], [5.4086, -3.1227, 22.3658]], "interface_at_z_A": 11.18, "symbols": "N N N N N N N N N N N N N Ti Ti Ti Ti Ti Ti Ti Ti Ti Ti Ti Ti Ti Ru Ru Ru Ru Ru Ru Ru Ru Ru Ru Ru Ru Ru Ru Ru Ru Ti Ti Ti Ti Ti Ti Ti Ti Ti Ti Ti Ti Ti N N N N N N N N N N N N N Ti Ti Ti Ti Ti Ti Ti Ti Ti Ti Ti Ti Ti N N N N N N N N N N N N N Ti Ti Ti Ti Ti Ti Ti Ti Ti Ti Ti Ti Ti Ru Ru Ru Ru Ru Ru Ru Ru Ru Ru Ru Ru Ru Ru Ru Ru Ru Ru Ru Ru Ru Ru Ru Ru Ru Ru Ru Ru Ru Ru Ru Ru Ru Ru Ru Ru Ru Ru Ru Ru Ru Ru Ru Ru Ru Ru Ru Ru Ru Ru Ru Ru Ru Ru Ru Ru Ru Ru Ru Ru Ru Ru Ru Ru Ru Ru Ru Ru Ru Ru Ru Ru Ru Ru Ru Ru Ru Ru V", "lowest_form_A": [[9.99, 3.34, 18.35], [12.06, 1.21, 18.32], [2.09, 4.08, 18.36], [14.12, -0.96, 18.36], [4.12, 1.94, 18.35], [5.0, 4.84, 18.37], [0.02, 6.22, 18.4], [6.19, -0.24, 18.4], [7.04, 2.65, 18.37], [7.91, 5.51, 18.37], [8.33, -2.35, 18.4], [9.15, 0.51, 18.36], [11.24, -1.65, 18.35], [8.7, 2.21, 19.55], [10.82, 0.04, 19.5], [11.66, 2.86, 19.5], [12.87, -2.19, 19.55], [2.87, 0.72, 19.5], [3.78, 3.61, 19.55], [9.57, 5.0, 19.54], [4.91, -1.5, 19.53], [5.77, 1.47, 19.54], [6.65, 4.33, 19.54], [1.76, 5.74, 19.53], [7.88, -0.61, 19.53], [4.61, 6.52, 19.54], [1.18, 5.91, 21.86], [5.34, -1.08, 21.86], [3.97, 1.2, 21.75], [2.53, 3.52, 21.76], [3.86, 5.81, 21.76], [8.02, -1.2, 21.86], [6.76, 1.18, 21.76], [5.32, 3.51, 21.74], [6.6, 5.89, 21.74], [10.68, -1.15, 21.75], [9.41, 1.17, 21.76], [8.02, 3.59, 21.74], [9.32, 6.0, 21.76], [13.42, -1.06, 21.76], [12.06, 1.21, 21.77], [10.7, 3.58, 21.75], [7.52, 7.24, 12.26], [9.51, 5.09, 12.29], [5.01, -1.39, 12.34], [0.74, 2.98, 12.32], [1.65, 5.82, 12.32], [7.9, -0.72, 12.32], [2.95, 0.84, 12.25], [3.73, 3.68, 12.3], [4.59, 6.49, 12.27], [10.82, -0.01, 12.08], [5.82, 1.51, 12.28], [6.64, 4.36, 12.3], [8.67, 2.17, 12.29], [-1.66, 6.76, 13.48], [0.39, 4.62, 13.49], [1.24, 7.48, 13.51], [2.46, 2.47, 13.44], [3.32, 5.35, 13.48], [9.59, -1.16, 13.41], [4.57, 0.29, 13.47], [5.38, 3.17, 13.47], [6.26, 6.05, 13.45], [12.48, -0.43, 13.38], [7.46, 0.97, 13.48], [8.3, 3.86, 13.47], [10.37, 1.69, 13.4], [7.91, 5.55, 14.67], [9.96, 3.39, 14.67], [-0.0, 6.27, 14.68], [12.04, 1.22, 14.6], [2.07, 4.12, 14.67], [2.91, 7.01, 14.68], [3.32, -0.92, 14.65], [4.14, 1.96, 14.67], [4.98, 4.85, 14.68], [11.23, -1.63, 14.62], [6.22, -0.22, 14.68], [7.04, 2.66, 14.68], [9.16, 0.51, 14.63], [9.56, 5.06, 15.92], [11.64, 2.9, 15.89], [1.66, 5.8, 15.93], [2.89, 0.75, 15.89], [3.73, 3.64, 15.91], [4.58, 6.52, 15.91], [4.98, -1.42, 15.93], [5.8, 1.47, 15.92], [6.65, 4.35, 15.91], [12.89, -2.14, 15.9], [7.9, -0.69, 15.92], [8.72, 2.17, 15.9], [10.81, 0.02, 15.87], [8.31, 3.84, 17.15], [10.39, 1.68, 17.14], [0.41, 4.58, 17.17], [12.48, -0.46, 17.14], [2.48, 2.42, 17.15], [3.33, 5.31, 17.16], [9.15, 6.73, 17.16], [4.56, 0.25, 17.16], [5.38, 3.14, 17.16], [6.25, 6.03, 17.15], [6.65, -1.91, 17.2], [7.47, 0.98, 17.16], [9.56, -1.18, 17.16], [10.69, 0.43, 1.6], [9.36, 2.76, 1.55], [8.01, 5.09, 1.53], [6.64, 7.44, 1.56], [2.59, 0.38, 1.59], [1.27, 2.76, 1.59], [-0.08, 5.09, 1.54], [-1.46, 7.41, 1.54], [5.28, 0.39, 1.54], [3.95, 2.75, 1.55], [2.61, 5.12, 1.54], [1.24, 7.44, 1.51], [7.98, 0.42, 1.54], [6.64, 2.75, 1.53], [5.3, 5.11, 1.53], [3.94, 7.46, 1.54], [9.34, -0.38, 3.65], [8.0, 1.96, 3.67], [6.65, 4.3, 3.65], [5.28, 6.64, 3.66], [1.24, -0.39, 3.69], [-0.1, 1.97, 3.68], [-1.46, 4.31, 3.66], [-2.81, 6.64, 3.65], [3.96, -0.41, 3.65], [2.6, 1.96, 3.68], [1.25, 4.31, 3.66], [-0.1, 6.64, 3.66], [6.65, -0.39, 3.66], [5.31, 1.95, 3.66], [3.95, 4.3, 3.66], [2.59, 6.65, 3.66], [8.02, 0.38, 5.84], [6.66, 2.73, 5.83], [5.3, 5.06, 5.82], [3.94, 7.41, 5.84], [10.71, 0.38, 5.8], [9.36, 2.73, 5.83], [8.0, 5.07, 5.83], [6.64, 7.41, 5.83], [2.6, 0.37, 5.82], [1.25, 2.72, 5.83], [-0.11, 5.07, 5.84], [-1.47, 7.4, 5.84], [5.31, 0.38, 5.83], [3.97, 2.72, 5.82], [2.61, 5.06, 5.83], [1.25, 7.41, 5.83], [9.42, -0.4, 7.95], [8.04, 1.94, 7.96], [6.65, 4.28, 7.96], [5.26, 6.58, 7.96], [10.73, 1.89, 7.94], [9.35, 4.3, 7.95], [7.98, 6.64, 7.94], [3.96, -0.42, 7.94], [2.61, 1.92, 7.91], [1.25, 4.25, 7.93], [-0.12, 6.62, 7.94], [6.67, -0.41, 7.95], [5.34, 1.93, 7.94], [3.96, 4.24, 7.94], [2.59, 6.59, 7.95], [8.06, 0.38, 10.08], [6.71, 2.72, 10.11], [5.27, 4.98, 10.1], [3.88, 7.42, 10.07], [9.46, 2.77, 10.08], [7.98, 5.1, 10.1], [6.5, 7.48, 10.04], [2.44, 0.24, 9.94], [1.29, 2.61, 10.02], [-0.05, 5.09, 10.07], [-1.45, 7.38, 10.09], [5.34, 0.3, 10.08], [3.99, 2.61, 10.08], [2.58, 4.97, 10.09], [1.22, 7.38, 10.06], [12.02, -0.38, 7.89]], "top_of_the_easiest_route_A": [[9.99, 3.34, 18.35], [12.06, 1.21, 18.32], [2.09, 4.08, 18.36], [14.12, -0.96, 18.36], [4.12, 1.94, 18.35], [5.0, 4.84, 18.37], [0.02, 6.22, 18.4], [6.19, -0.24, 18.4], [7.04, 2.65, 18.37], [7.91, 5.51, 18.37], [8.33, -2.35, 18.4], [9.15, 0.51, 18.36], [11.24, -1.65, 18.35], [8.7, 2.21, 19.55], [10.82, 0.04, 19.5], [11.66, 2.86, 19.5], [12.87, -2.19, 19.55], [2.87, 0.72, 19.5], [3.78, 3.61, 19.55], [9.57, 5.0, 19.54], [4.91, -1.5, 19.53], [5.77, 1.47, 19.54], [6.65, 4.33, 19.54], [1.76, 5.74, 19.53], [7.88, -0.61, 19.53], [4.61, 6.52, 19.54], [1.18, 5.91, 21.86], [5.34, -1.08, 21.86], [3.97, 1.2, 21.75], [2.53, 3.52, 21.76], [3.86, 5.81, 21.76], [8.02, -1.2, 21.86], [6.76, 1.18, 21.76], [5.32, 3.51, 21.74], [6.6, 5.89, 21.74], [10.68, -1.15, 21.75], [9.41, 1.17, 21.76], [8.02, 3.59, 21.74], [9.32, 6.0, 21.76], [13.42, -1.06, 21.76], [12.06, 1.21, 21.77], [10.7, 3.58, 21.75], [7.54, 7.2, 12.29], [9.52, 5.05, 12.14], [5.03, -1.43, 12.34], [0.79, 2.86, 12.3], [1.7, 5.8, 12.31], [7.91, -0.75, 12.31], [3.02, 0.77, 12.31], [3.77, 3.65, 12.3], [4.61, 6.46, 12.28], [10.88, -0.11, 12.3], [5.86, 1.48, 12.29], [6.68, 4.34, 12.32], [8.73, 2.12, 12.26], [-1.63, 6.71, 13.46], [0.41, 4.57, 13.38], [1.26, 7.46, 13.5], [2.5, 2.43, 13.44], [3.33, 5.32, 13.48], [9.58, -1.21, 13.48], [4.61, 0.25, 13.49], [5.4, 3.14, 13.47], [6.27, 6.01, 13.47], [12.54, -0.48, 13.45], [7.48, 0.94, 13.48], [8.34, 3.84, 13.43], [10.4, 1.64, 13.43], [7.94, 5.52, 14.66], [9.99, 3.37, 14.63], [0.02, 6.23, 14.65], [12.08, 1.2, 14.64], [2.08, 4.09, 14.65], [2.92, 6.98, 14.68], [3.35, -0.96, 14.67], [4.16, 1.94, 14.68], [5.0, 4.82, 14.69], [11.26, -1.68, 14.68], [6.24, -0.24, 14.68], [7.07, 2.63, 14.67], [9.16, 0.49, 14.66], [9.58, 5.04, 15.9], [11.65, 2.89, 15.89], [1.67, 5.77, 15.92], [2.92, 0.72, 15.9], [3.74, 3.62, 15.91], [4.59, 6.5, 15.92], [5.0, -1.45, 15.93], [5.82, 1.45, 15.92], [6.66, 4.33, 15.91], [12.91, -2.16, 15.91], [7.9, -0.71, 15.93], [8.74, 2.16, 15.9], [10.82, 0.0, 15.9], [8.32, 3.83, 17.14], [10.4, 1.68, 17.15], [0.42, 4.57, 17.16], [12.49, -0.47, 17.15], [2.48, 2.42, 17.15], [3.33, 5.3, 17.16], [9.15, 6.72, 17.16], [4.57, 0.25, 17.17], [5.39, 3.14, 17.16], [6.26, 6.02, 17.16], [6.65, -1.92, 17.19], [7.48, 0.97, 17.16], [9.57, -1.19, 17.17], [10.67, 0.45, 1.59], [9.35, 2.79, 1.55], [8.0, 5.11, 1.53], [6.62, 7.46, 1.55], [2.58, 0.4, 1.59], [1.25, 2.78, 1.6], [-0.1, 5.11, 1.54], [-1.47, 7.43, 1.55], [5.26, 0.41, 1.54], [3.94, 2.76, 1.55], [2.6, 5.13, 1.54], [1.22, 7.46, 1.51], [7.96, 0.44, 1.53], [6.63, 2.77, 1.54], [5.29, 5.13, 1.52], [3.93, 7.49, 1.53], [9.31, -0.34, 3.66], [7.97, 2.0, 3.65], [6.63, 4.34, 3.65], [5.26, 6.68, 3.66], [1.21, -0.35, 3.68], [-0.15, 2.01, 3.68], [-1.48, 4.35, 3.66], [-2.84, 6.66, 3.65], [3.93, -0.36, 3.66], [2.58, 1.99, 3.68], [1.23, 4.36, 3.67], [-0.13, 6.67, 3.67], [6.62, -0.34, 3.64], [5.28, 1.98, 3.65], [3.94, 4.34, 3.64], [2.58, 6.68, 3.63], [7.96, 0.45, 5.82], [6.62, 2.79, 5.83], [5.27, 5.12, 5.82], [3.9, 7.46, 5.82], [10.66, 0.44, 5.81], [9.3, 2.82, 5.8], [7.99, 5.11, 5.83], [6.61, 7.45, 5.83], [2.56, 0.43, 5.8], [1.21, 2.78, 5.79], [-0.18, 5.12, 5.87], [-1.52, 7.45, 5.82], [5.26, 0.43, 5.83], [3.93, 2.77, 5.81], [2.59, 5.13, 5.8], [1.23, 7.48, 5.79], [9.29, -0.33, 7.92], [7.97, 2.04, 7.92], [6.6, 4.34, 7.97], [5.23, 6.67, 7.94], [11.98, -0.34, 7.9], [10.63, 2.07, 7.89], [7.92, 6.66, 7.97], [3.88, -0.34, 7.93], [2.55, 1.99, 7.88], [1.27, 4.34, 7.86], [6.61, -0.31, 7.95], [5.26, 1.98, 7.94], [3.92, 4.32, 7.91], [2.55, 6.66, 7.95], [7.91, 0.45, 10.07], [6.6, 2.79, 10.07], [5.14, 5.08, 10.09], [3.8, 7.51, 10.08], [10.57, 0.55, 9.99], [9.3, 2.88, 10.08], [7.76, 5.21, 10.25], [6.43, 7.51, 10.09], [2.44, 0.43, 9.99], [1.21, 2.82, 9.94], [-0.83, 5.07, 8.99], [-1.57, 7.44, 10.11], [5.2, 0.34, 10.09], [3.9, 2.65, 10.08], [2.53, 5.07, 10.07], [1.1, 7.38, 10.06], [-0.1, 6.86, 7.83]]}, "run_times": ["search for forms and paths on the learned potential PET-MAD, 15 runs (95 to 187 atoms): 2 to 2,240 s each on 8 vCPUs (AMD EPYC, Intel Xeon).", "search for forms and paths on the learned potential PET-MAD, 2 runs (186 to 188 atoms): 3,011 to 9,487 s each on 16 vCPUs (AMD EPYC).", "force constants on the learned potential PET-MAD, from which DFT's optimiser starts, 22 runs (186 to 187 atoms): 69 to 301 s each on 8 vCPUs (AMD EPYC, Intel Xeon).", "r²SCAN relaxations of forms, paths and saddles in the DFT code, 23 runs (186 to 187 atoms): 31 to 183 s each on one H100.", "r²SCAN single point, with a search for lower electronic states, in the DFT code, 18 runs (95 to 187 atoms): 26 to 107 s each on one H100.", "PBEsol stresses of the perfect crystal, for its lattice, in the DFT code (2 atoms): 13 s on 16 vCPUs (AMD EPYC).", "PBEsol single point, with a search for lower electronic states, in the DFT code, 8 runs (95 to 187 atoms): 20 to 75 s each on one H100.", "RPBE stresses of the perfect crystal, for its lattice, in the DFT code (2 atoms): 13 s on 16 vCPUs (AMD EPYC).", "RPBE single point, with a search for lower electronic states, in the DFT code, 8 runs (95 to 187 atoms): 21 to 72 s each on one H100.", "r²SCAN single point, with a search for lower electronic states, in the DFT code (187 atoms): 119 s on one H200.", "PBEsol single point, with a search for lower electronic states, in the DFT code (187 atoms): 71 s on one H200.", "RPBE single point, with a search for lower electronic states, in the DFT code (187 atoms): 74 s on one H200.", "r²SCAN relaxations of forms, paths and saddles in the DFT code, 10 runs (95 to 96 atoms): 599 to 2,078 s each on 8 vCPUs (AMD EPYC 9755).", "r²SCAN relaxations of forms, paths and saddles in the DFT code, in which at least one calculation stopped for want of memory, 3 runs: 1,109 to 1,518 s each on 8 vCPUs (AMD EPYC 9755).", "r²SCAN relaxations of forms, paths and saddles in the DFT code, 3 runs (95 atoms): 917 to 2,280 s each on 16 vCPUs (Intel Xeon 6975P-C, Intel Xeon Platinum 8488C).", "r²SCAN single point, with a search for lower electronic states, in the DFT code (96 atoms): 584 s on 8 vCPUs (AMD EPYC).", "PBEsol single point, with a search for lower electronic states, in the DFT code (96 atoms): 355 s on 8 vCPUs (AMD EPYC).", "RPBE single point, with a search for lower electronic states, in the DFT code (96 atoms): 338 s on 8 vCPUs (AMD EPYC)."]}